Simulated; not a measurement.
{"formula": "Mn4Se2S3", "space_group": "C2/m", "property": "plasma frequency and Fermi velocity", "method": {"name": "r²SCAN", "program": "The DFT code and BoltzTraP2 26.3.1", "known_error": "In our tests on 28 metals, its plasma frequencies missed the measured ones by 13% in the median and were mostly too high, most of all in the magnets Fe and FeSn, at 1.7 and 2.6 times the measured."}, "notes": ["BoltzTraP2 interpolated the bands from 902 irreducible k-points. The sums over the Fermi surface are at 300 K, without spin–orbit coupling, averaged over magnetic domains. The plasma frequency is Drude's, unscreened. All electrons are taken to have one mean free path λ, which isn't calculated. Correlations that make electrons heavier are left out.", "These are the figures of the magnetic order that is given, and can change much with that order.", "The remaining notes are on the crystal's structure and ground state.", "Without a U, r²SCAN can turn an insulating sulfide or selenide with moments into a metal, as r²SCAN did GaV₄S₈ in our tests, though most such metals had no gap in HSE06 either.", "r²SCAN can give a metal moments that are too large, or that the real one lacks, and can choose the wrong order.", "r²SCAN's large moments on Mn made several metals' volumes over 5% too large in our tests."], "caution": "The crystal's structure or ground state is in some doubt; see the notes after the results.", "structure": {"cell": {"a": 12.07, "b": 3.57, "c": 8.985, "beta": 118.25}, "sites": [["Mn", "4i", 0.2015, 0, 0.2972], ["Mn", "4i", 0.3977, 0, 0.1013], ["Se", "4i", 0.399, 0, 0.6062], ["S", "2a", 0, 0, 0], ["S", "4i", 0.2108, 0, 0.8133]], "relaxed_in": "r²SCAN", "starting_structure": "a calculated one from the Alexandria database"}, "values": {"plasma_frequency_eV": 2.35, "rms_fermi_velocity_1e5_m_per_s": 3.69, "resistivity_times_mean_free_path_1e-16_ohm_m2": 35.0, "lowest_plasma_frequency_eV": 1.86, "highest_plasma_frequency_eV": 2.68, "resistivity_times_mean_free_path_along_best_axis_1e-16_ohm_m2": 28.5, "resistivity_times_mean_free_path_along_worst_axis_1e-16_ohm_m2": 51.6}, "ground_state": {"method": "r²SCAN", "program": "dft", "energy_above_hull_meV_per_atom": 58, "magnetic_order": "antiferromagnetic"}, "notes_on_the_results": {"notes": ["The plasma frequency is 2.68 eV along b, 2.43 at 20° from [101] and 1.86 along [10−1], with a root mean square of 2.35. On their own k-mesh, these sums have 0.29 states per eV and atom at the Fermi level.", "The resistivity times λ is 28.5 × 10⁻¹⁶ Ω m² along b, 31.9 at 19° from [101] and 51.6 along [10−1], with a harmonic mean of 35.0.", "The remaining notes are on the crystal's structure and ground state.", "In its magnetic order, a distortion strains the crystal by up to 0.6% and shifts atoms by up to 0.02 Å, which is averaged out in the structure that is given."]}, "run_times": {"this_property": ["r²SCAN single point with band energies, 6 runs (18 atoms, 324 k-points, spin-polarised): from 65 s (bands at 309 k-points) to 2.5 min (bands at 122 k-points) on 16 vCPUs, summing to 11 min.", "BoltzTraP2, band interpolation and Boltzmann transport, 3 runs (18 atoms): from 3 s (8 bands, 122 irreducible k-points) to 6 s (10 bands, 902 irreducible k-points) on 4 vCPUs (AMD EPYC), summing to 12 s.", "Together these used 2.9 vCPU-hours."]}}